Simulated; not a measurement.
{"formula": "BiNb2O6", "space_group": "C2/m", "property": "magnetic ground state among collinear orders", "method": {"name": "r²SCAN", "program": "dft", "known_error": "On oxides and halides that come out as metals without a U in our tests, it told rightly whether a magnet has a net moment or is an antiferromagnet in 25 of 44, and gave moments to 32 of 38 that have no magnetic order. Its competing phases and elements may have used one too. Put on one zero, their energies agreed within 0.13 meV per atom in nine of ten, but about one magnetic run in fifty ended in another state."}, "notes": ["The moments are spins alone, and a site's is that within a sphere whose radius is about 0.4 of its atom's shortest bond.", "The values with spin–orbit coupling rest on a further run, with no atom moved and the spins started along c. All the others leave it out.", "Without a U, r²SCAN can turn an insulating oxide or halide with moments into a metal.", "r²SCAN can give a metal moments that are too large, or that the real one lacks, and can choose the wrong order."], "caution": "Some of these results are doubtful; see the notes after them.", "values": {"magnetic_order": "antiferromagnetic", "kind_of_order_is_decided_in_this_method": true, "net_moment_μB_per_formula_unit": 0.0, "site_moments_μB": {"Nb": [0.19, -0.19]}, "with_spin_orbit": {"sizes_of_spin_moments_μB": {"Nb": 0.02}}, "without_it_on_the_same_k_points": {"sizes_of_spin_moments_μB": {"Nb": 0.19}}, "list_of_orders": [{"order": "the ground state's order (spins opposed in none of the Nb–Nb pairs at 3.25 Å, all at 3.31 Å and all at 5.43 Å)", "energy_meV_per_magnetic_atom": -5.1}, {"order": "spins opposed in all of the Nb–Nb pairs at 3.25 Å, all at 3.31 Å and all at 5.43 Å", "energy_meV_per_magnetic_atom": -3.7}, {"order": "spins opposed in none of the Nb–Nb pairs at 3.25 Å, all at 3.31 Å and none at 5.43 Å", "energy_meV_per_magnetic_atom": -3.3}, {"order": "spins opposed in none of the Nb–Nb pairs at 3.25 Å, none at 3.31 Å and all at 5.43 Å", "energy_meV_per_magnetic_atom": -1.0}, {"order": "parallel spins", "energy_meV_per_magnetic_atom": 0}]}, "structure": {"cell": {"a": 10.084, "b": 3.889, "c": 7.254, "beta": 115.85}, "sites": [["Bi", "2a", 0, 0, 0], ["Nb", "4i", 0.179, 0, 0.6185], ["O", "4i", 0.0197, 0, 0.6867], ["O", "4i", 0.2888, 0, 0.4186], ["O", "4i", 0.3439, 0, 0.8797]], "relaxed_in": "r²SCAN", "starting_structure": "a calculated one from the Alexandria database"}, "ground_state": {"method": "r²SCAN", "program": "dft", "energy_above_hull_meV_per_atom": 115}, "notes_on_the_results": {"notes": ["By their coarse meshes of k-points, the list's energies can be several meV off.", "Spins are parallel out to 3.25 Å, and opposed in all of the Nb–Nb pairs at 3.31 Å and in none at 3.89 Å. The spins form alternating (010) layers, 1.9 Å apart. The pairs that O bridges at over 140° are Nb–O–Nb at 3.89 Å (151°), all parallel.", "This is the lowest state found from 14 collinear starts. The list's distances and energies, per Nb, are from rougher runs with fewer k-points, on the structure relaxed from parallel spins. With the two compared states relaxed and with the full k-points, this state lies 6.9 meV per Nb below parallel spins. The list leaves out further states, from −0.2 up.", "Spin–orbit coupling takes the ground state's density of states at the Fermi level from 0.13 to 0.23 per eV per atom.", "The moments vanish in a run with spin–orbit coupling, so the magnetic order that is given may exist only without it."]}}